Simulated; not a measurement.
{"formula": "BaSiO3", "space_group": "P2_12_12_1", "property": "Bader charges", "method": {"name": "r²SCAN, with Bader's analysis of the density", "program": "our DFT code", "known_error": "In our tests on over 100 crystals, our DFT code's and VASP's mean charges of an element differed by 0.01 e in the median, and by about 0.3 e at most, in perchlorates, where our DFT code's match a calculation with all the electrons."}, "notes": ["Sites are numbered by element in the order of the structure's list, and are given only where an element's atoms differ by 0.05 e or more.", "A Bader charge is not an oxidation state: in a salt it's usually smaller, and in an alloy it also counts how the atoms share the space.", "Our own script averages the atoms' charges, and gives any maximum of the density on a bond between two like atoms of a non-metal or metalloid to those atoms.", "The remaining notes are on the crystal's structure and ground state.", "A real form can lie above another if it is made at high pressure or temperature. DFT can also misrank two forms, as r²SCAN puts rutile above anatase, and hcp Co above bcc.", "The gap in r²SCAN is typically 20 to 30% too narrow, by our tests."], "values": {"mean_charges_e": {"Ba": 1.66, "Si": 3.3, "O": -1.65}, "charges_of_unlike_sites_e": {"O1": -1.7, "O2": -1.63, "O3": -1.63}, "mean_basin_volumes_Å3": {"Ba": 25.5, "Si": 2.8, "O": 17.4}}, "structure": {"cell": {"a": 4.589, "b": 5.617, "c": 12.473}, "sites": [["Ba", "4a", 0.2292, 0.1868, 0.1425], ["Si", "4a", 0.176, 0.8005, 0.9266], ["O", "4a", 0.177, 0.28, 0.5433], ["O", "4a", 0.2413, 0.0762, 0.9041], ["O", "4a", 0.2435, 0.6142, 0.8328]], "relaxed_in": "r²SCAN", "starting_structure": "a calculated one from the Materials Project"}, "ground_state": {"method": "r²SCAN", "program": "our DFT code", "energy_above_hull_meV_per_atom": 15, "magnetic_order": "none"}, "notes_on_the_results": {"notes": ["The remaining notes are on the crystal's structure and ground state.", "The crystal lies 15 meV per atom above another structure of this formula, one from the Materials Project in space group C2/c."]}, "run_times": {"this_property": ["Our DFT code, r²SCAN single point with Bader charges (20 atoms, 120 k-points): 52 s on 4 vCPUs (AMD EPYC)."]}}